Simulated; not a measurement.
{"formula": "RaGa2Po4", "space_group": "I422", "property": "spin–orbit splittings at the band edges", "method": {"name": "r²SCAN with spin–orbit coupling", "program": "dft", "known_error": "In our tests on 11 semiconductors with no atom heavier than tellurium, r²SCAN's split-off energies were typically 5% under the measured ones (in Carrier and Wei, arXiv:cond-mat/0403409), while its gaps are usually too narrow, and its spin splittings have had only one test against measurement (Sakano et al., arXiv:1205.3005)."}, "notes": ["The bands, and so the gap, were made self-consistent with spin–orbit coupling, with no atom moved.", "The remaining notes are on the crystal's structure and ground state.", "Nearly all the compounds of Po and Ra from which the hull is built are copies of like elements' compounds, so a missing competing phase is likelier than usual.", "Without spin–orbit coupling, the gap in r²SCAN+rVV10 of a compound of Pb, Bi or Po can be far wider than the real one, as it is in PbTe and Bi₂Te₃.", "With spin–orbit coupling a gap in r²SCAN+rVV10 is usually too narrow, so it needn't be nearer the real one than the gap without."], "caution": "The crystal's structure or ground state is in some doubt; see the notes after the results.", "values": {"r²SCAN_gap_without_the_coupling_eV": 0.26, "r²SCAN_gap_with_the_coupling_eV": 0.0}, "structure": {"cell": {"a": 8.86, "c": 6.893}, "sites": [["Ra", "2a", 0, 0, 0], ["Ga", "4c", 0, 0.5, 0], ["Po", "8j", 0.1701, 0.6701, 0.25]], "relaxed_in": "r²SCAN+rVV10", "starting_structure": "a guess, made by putting other elements into another crystal's structure, with its cell estimated from like compounds, by learned potentials and a fit to DFT's volumes"}, "ground_state": {"method": "r²SCAN+rVV10", "program": "dft", "energy_above_hull_meV_per_atom": 6, "magnetic_order": "none"}, "notes_on_the_results": {"notes": ["With the coupling any gap is under 0.05 eV in this functional, so there are no band edges to tell of.", "The remaining notes are on the crystal's structure and ground state.", "The crystal lies 6 meV per atom above another structure of this formula, one built by analogy with a form of BaAl₂Te₄, in space group P4/nbm.", "Spin–orbit coupling takes the ground state's density of states at the Fermi level from 0.00 to 0.05 per eV per atom."]}, "run_times": {"this_property": ["r²SCAN single point, 2 runs (7 atoms): 15 s (32 k-points) and 38 s (192 k-points) on 4 vCPUs (Intel Xeon).", "r²SCAN single point with band energies, 2 runs (7 atoms, 96 k-points): 26 s (bands at 6 k-points) and 78 s (bands at 59 k-points) on 4 vCPUs (Intel Xeon).", "r²SCAN+SOC single point with band energies (7 atoms, 4×4×4 k-mesh, with a search for the band edges over many further k-points): 3.2 min on 16 vCPUs (Intel Xeon).", "Together these used 61 vCPU-minutes."]}}